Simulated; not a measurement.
{"material": "amorphous Ge₂₁S₆₁Te₁₈", "nominal_atomic_percent": {"Ge": 21.0, "S": 61.0, "Te": 18.0}, "how_its_cells_were_made": "A learned potential (a NEP) cooled 6 melts of about 100 atoms (starting temperature 1200 K) at 0.7 K/ps, under 0.3 GPa, and another, PET-MAD, annealed them. VASP, in r²SCAN+rVV10 without spin, then relaxed each glass's atoms and volume at 0 K. The melts were cooled under a load, which was chosen to bring six trial glasses near their measured densities. So fast a quench leaves more disorder than a real glass has, and the composition may really crystallise or unmix.", "cell": "Number 4 of 6. One cell's values scatter about the glass's.", "atoms_in_the_cell": {"Ge": 21, "S": 61, "Te": 18}, "structure": {"method": "A learned potential's quench, last relaxed in r²SCAN+rVV10 by our DFT code.", "cubic_cell_side_angstrom": 14.321, "positions_angstrom": {"Ge": [[6.28, 6.34, 7.24], [8.29, 10.64, 2.08], [7.81, 4.23, 5.97], [11.05, 3.14, 10.76], [12.89, 0.87, 9.18], [10.36, 2.38, 7.49], [7.06, 12.16, 13.44], [13.58, 6.32, 3.13], [3.03, 3.37, 14.22], [12.07, 6.41, 11.67], [4.46, 6.36, 13.24], [1.85, 11.34, 6.49], [12.52, 10.7, 7.11], [12.47, 11.94, 10.36], [2.12, 6.38, 1.32], [3.69, 10.55, 9.29], [4.96, 9.62, 12.17], [11.58, 6.46, 0.94], [1.19, 5.66, 12.38], [3.39, 8.21, 6.63], [10.01, 11.39, 5.12]], "S": [[3.1, 6.34, 11.49], [10.35, 10.89, 2.96], [8.57, 4.03, 3.87], [14.08, 6.02, 10.73], [8.32, 8.94, 0.69], [11.18, 10.93, 8.88], [9.19, 1.91, 11.14], [5.7, 6.34, 9.38], [13.08, 1.35, 5.92], [11.07, 13.05, 11.74], [6.08, 7.68, 12.5], [0.71, 7.0, 14.05], [2.85, 8.55, 8.77], [11.76, 8.83, 6.13], [11.04, 4.59, 12.45], [7.86, 12.61, 1.19], [12.01, 12.29, 5.63], [8.56, 2.6, 12.99], [9.27, 12.38, 11.01], [8.49, 12.86, 5.71], [9.48, 5.67, 0.82], [2.61, 9.7, 5.16], [4.03, 7.41, 0.84], [8.47, 6.17, 6.89], [5.27, 10.91, 13.93], [11.94, 7.75, 13.45], [2.69, 9.56, 12.05], [6.92, 10.07, 3.75], [3.62, 12.06, 7.69], [11.97, 7.81, 2.68], [1.26, 7.36, 3.1], [0.27, 10.4, 7.83], [1.08, 13.01, 5.31], [12.95, 2.03, 11.06], [5.04, 4.22, 13.6], [13.48, 5.27, 5.1], [13.61, 10.26, 11.43], [9.78, 9.44, 6.22], [8.17, 2.39, 7.21], [5.74, 0.38, 9.22], [9.0, 1.15, 0.01], [14.03, 13.33, 9.53], [2.53, 11.35, 11.02], [10.81, 0.43, 8.47], [11.2, 0.18, 2.73], [11.06, 7.33, 9.94], [13.06, 4.84, 1.52], [1.33, 3.48, 12.79], [13.98, 2.1, 7.6], [5.73, 10.36, 10.19], [5.62, 4.51, 6.11], [8.57, 10.92, 12.28], [5.28, 0.9, 7.33], [11.05, 4.11, 8.75], [6.57, 14.0, 12.43], [2.41, 4.24, 1.86], [2.52, 6.16, 6.38], [3.21, 1.18, 0.19], [13.62, 10.78, 13.38], [11.43, 2.56, 5.53], [5.57, 8.21, 6.24]], "Te": [[1.15, 12.42, 13.97], [2.85, 1.23, 7.55], [7.52, 5.13, 10.39], [3.06, 0.01, 4.39], [6.51, 3.99, 2.63], [8.88, 7.54, 10.94], [3.35, 3.49, 9.01], [8.33, 7.09, 2.33], [3.84, 12.37, 2.47], [10.99, 2.02, 1.26], [1.52, 11.02, 2.03], [6.3, 12.16, 4.71], [5.59, 0.75, 0.47], [5.28, 2.35, 10.64], [11.99, 12.73, 1.21], [13.71, 0.24, 0.03], [0.16, 6.74, 6.68], [5.83, 1.38, 3.33]]}}, "density": {"method": "The volume that VASP's r²SCAN+rVV10 gave after the learned potential's quench.", "known_error": "It was about 4% under the measured density in 32 chalcogenide glasses and films.", "g_per_cm3": 3.27}, "thermal_conductivity": {"method": "Calculated by the harmonic theory of Allen and Feldman, in r²SCAN+rVV10 without spin, by our plane-wave PAW DFT code. That relaxed the cell's atoms again at its volume, to 0.003 eV/Å, and found its force constants by perturbation theory, at 300 eV and Γ. They were interpolated to 4×4×4 wavevectors, with the long-ranged forces of the Born charges. A mode's diffusivity sums its couplings to the others by the heat flux, and we gave that sum's delta function a Gaussian's standard deviation of 0.52 meV, which is four spacings of the lower half of the modes. The modes have Bose–Einstein statistics, and the structure is frozen at every temperature. Anharmonicity, the long free paths of sound waves, any electrons' heat and a film's interfaces are left out.", "known_error": "It usually reads low, and it failed its check on changes. For about 35 chalcogenide glasses and films at room temperature, it gave a median of about 0.75 of the measured value, and 0.6 to 1.15 for eight in ten. Most bulk selenides read about 0.7, as did Ge₂Sb₂Te₅, the best-measured film, while one laboratory's films and two Te-rich glasses mostly read high. It followed the changes among bulk Ge–Ga–Se glasses, but among like tellurides it did worse than assuming none. Other temperatures are unchecked, and many such glasses soften or crystallise below 600 K.", "at_300_k_w_per_m_k": 0.153, "along_x_y_and_z_at_300_k_w_per_m_k": [0.173, 0.129, 0.158], "by_temperature_w_per_m_k": {"100 K": 0.129, "150 K": 0.141, "200 K": 0.147, "250 K": 0.151, "300 K": 0.153, "400 K": 0.156, "500 K": 0.157, "600 K": 0.158}}, "dielectric_response": {"method": "Perturbation theory in r²SCAN+rVV10 by our DFT code, on one shifted k-point, with the ions' part from the harmonic modes at Γ. One soft mode can dominate that part in a cell.", "known_error": "These weren't checked against measurements, and defect levels in a quenched cell's gap can inflate them. In 99 chalcogenide cells the electronic constant was a median 6% above that of a method in VASP, and the static one 9%.", "electronic_dielectric_constant": 6.05, "static_dielectric_constant": 9.94, "mean_born_charges_e": {"Ge": 2.66, "S": -1.13, "Te": 0.71}}, "run_times": ["r²SCAN+rVV10 relaxation, perturbation theory with a field and Allen–Feldman sums in our DFT code (100 atoms): 729 s on 16 vCPUs (AMD EPYC)."]}